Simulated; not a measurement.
{"formula": "Na7Co2O6", "space_group": "Cc", "property": "magnetic ordering temperature, exchange couplings and magnons", "method": {"name": "r²SCAN+U (U = 2.3 eV on Co) fit to collinear orders' energies, with a classical Monte Carlo", "program": "The DFT code and UppASD 6.0.2", "known_error": "On oxides and fluorides with a U it was mostly too low, and came within a quarter of the measured ordering temperature for 7 of 9 in our first test but only 1 of 11 in a second, where it gave 0.1 to 2 times the measured one, and it was far too high for a ferromagnetic iodide."}, "notes": ["These values belong to the calculated collinear order, which may well not be the real one, and another order would have others.", "The couplings are from the energies of collinear orders, with the relaxed crystal held. 21 runs were made, in cells of up to 60 atoms. The k-meshes have 12 to 24 points.", "The model leaves out anisotropy, which can hold a collinear order against a small gain.", "The Curie–Weiss temperature is much rougher than an ordering temperature, and can have the wrong sign where couplings compete.", "A coupling's neighbours are the number of such pairs that an atom of its first site has, on average.", "With a U the couplings and magnons may still be too strong. Classical spins order too low, which can hide that in the temperature.", "An element's sites are numbered as they come in the structure.", "The remaining notes are on the crystal's structure and ground state.", "In our tests on oxides, the gap in r²SCAN with a U missed measured ones by 0.5 eV on average, and was about as often too wide as too narrow.", "r²SCAN+U can choose the wrong magnetic order, or give one to a crystal that really has none.", "With a U, an order of the d orbitals can distort a crystal far more than it really does."], "caution": "Some of these results are doubtful; see the notes after them.", "structure": {"cell": {"a": 14.459, "b": 5.753, "c": 10.585, "beta": 105.13}, "sites": [["Na", "4a", 0, 0.0324, 0], ["Na", "4a", 0.0499, 0.4597, 0.3904], ["Na", "4a", 0.1027, 0.0993, 0.7853], ["Na", "4a", 0.205, 0.1276, 0.5387], ["Na", "4a", 0.2639, 0.4316, 0.943], ["Na", "4a", 0.3257, 0.1394, 0.3439], ["Na", "4a", 0.4369, 0.0944, 0.0955], ["Co", "4a", 0.143, 0.3868, 0.1564], ["Co", "4a", 0.3893, 0.3858, 0.7317], ["O", "4a", 0.09, 0.3178, 0.6037], ["O", "4a", 0.1438, 0.234, 0.9979], ["O", "4a", 0.1732, 0.264, 0.3207], ["O", "4a", 0.3649, 0.2704, 0.5702], ["O", "4a", 0.3855, 0.2264, 0.8747], ["O", "4a", 0.4376, 0.3318, 0.2693]], "relaxed_in": "r²SCAN+U (U = 2.3 eV on Co)", "starting_structure": "a measured one from the Crystallography Open Database"}, "values": {"curie_temperature_K": null, "mean_field_temperature_K": null, "curie_weiss_temperature_K": -32, "model_keeps_the_order": false, "magnon_bandwidth_meV": null, "mean_spins_with_what_they_induce_μB": {"Co1": 3.0, "Co2": 4.0}, "chief_couplings": [{"pair": "Co1–Co2", "distance_Å": 3.68, "neighbours": 1, "spins": "opposed", "J_meV": -6.1}, {"pair": "Co1–Co2", "distance_Å": 4.25, "neighbours": 1, "spins": "opposed", "J_meV": -2.4}, {"pair": "Co1–Co2", "distance_Å": 5.62, "neighbours": 1, "spins": "opposed", "J_meV": -0.15}, {"pair": "Co1–Co2", "distance_Å": 5.75, "neighbours": 1, "spins": "opposed", "J_meV": 0.36}, {"pair": "Co1–Co2", "distance_Å": 5.78, "neighbours": 1, "spins": "opposed", "J_meV": 0.2}, {"pair": "Co1–Co2", "distance_Å": 6.2, "neighbours": 1, "spins": "opposed", "J_meV": -0.53}, {"pair": "Co1–Co1", "distance_Å": 5.45, "neighbours": 2, "spins": "parallel", "J_meV": 0.37}, {"pair": "Co1–Co1", "distance_Å": 5.75, "neighbours": 2, "spins": "parallel", "J_meV": 0.31}, {"pair": "Co1–Co1", "distance_Å": 6.91, "neighbours": 2, "spins": "parallel", "J_meV": -0.23}, {"pair": "Co2–Co2", "distance_Å": 5.45, "neighbours": 2, "spins": "parallel", "J_meV": -0.11}, {"pair": "Co2–Co2", "distance_Å": 5.75, "neighbours": 2, "spins": "parallel", "J_meV": 0.42}, {"pair": "Co2–Co2", "distance_Å": 6.91, "neighbours": 2, "spins": "parallel", "J_meV": -0.49}]}, "ground_state": {"method": "r²SCAN+U", "program": "dft", "energy_above_hull_meV_per_atom": 5, "magnetic_order": "ferrimagnetic"}, "notes_on_the_results": {"notes": ["They are fitted to E = −Σ J e·e over pairs of unit vectors, so a positive J favours parallel spins. There are 14 couplings, out to 6.9 Å, which take in those of longer bonds. Of the couplings, 2 are too small to tell from none, and taken as none. The fit misses the energies by 0.02 meV per spin, where those energies span 8.8 meV per spin.", "All of one atom's couplings add up to: Co1 +9.52, Co2 +8.25 meV. In such a sum each counts as positive where it favours this order. In the model, parallel spins lie 8.6 meV per spin above this order, with the structure held.", "Cooled in UppASD, the model ends in another collinear order, 0.13 meV per spin below this order. That gain is 2.9% of the cooled state's energy. In that state the Co1–Co2 pairs at 6.20 Å that are opposed in this order have a mean cosine of +1.00, and the Co2–Co2 pairs at 6.91 Å that are parallel in this order have a mean cosine of −1.00.", "In a classical Monte Carlo (UppASD) the cooled state orders at 10 K, against 36 K in mean field. Since that state isn't the collinear order that was calculated, neither of its temperatures is given as a value. In one direction its order has next to no stiffness, since its layers or chains are hardly coupled or since couplings cancel, and a lone layer or chain of such spins never quite orders. So the Monte Carlo's figure is only an estimate: the temperature at which the order spreads across the finite sample that was simulated, or across one of its layers. Whether and where the real crystal orders would depend on its anisotropy and on quantum fluctuations, which are left out. In a ferrimagnet the Curie–Weiss temperature describes only the susceptibility far above the transition, and says little about the transition itself.", "With the same couplings, quantum spins that all had one S would have mean-field and Curie–Weiss temperatures (S + 1)/S times as large as these classical ones. But the model's moments differ in size, and if the real spins do too, no such factor holds.", "The remaining notes are on the crystal's structure and ground state.", "The crystal's relaxation began in space group C2/c with 30 atoms in the primitive cell, and didn't keep that symmetry."]}, "run_times": {"this_property": ["r²SCAN+U single point, 21 runs (spin-polarised): from 18 s (30 atoms, 24 k-points) to 57 s (60 atoms, 12 k-points) on 16 vCPUs (AMD EPYC), summing to 13 min.", "UppASD, classical Heisenberg Monte Carlo temperature scan with the model's ground state (4 spins and 24 couplings per cell, supercells of some thousands of spins): 46 s on 16 vCPUs (AMD EPYC).", "Together these used 3.7 vCPU-hours."]}}